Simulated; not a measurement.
{"formula": "AgHP2O6", "space_group": "C2/c", "property": "spin–orbit splittings at the band edges", "method": {"name": "r²SCAN with spin–orbit coupling", "program": "dft", "known_error": "In our tests on 11 semiconductors with no atom heavier than tellurium, r²SCAN's split-off energies were typically 5% under the measured ones (in Carrier and Wei, arXiv:cond-mat/0403409), while its gaps are usually too narrow, and its spin splittings have had only one test against measurement (Sakano et al., arXiv:1205.3005)."}, "notes": ["The bands, and so the gap, were made self-consistent with spin–orbit coupling, with no atom moved.", "The crystal has an inversion, which with time reversal keeps every level twofold, so no band's spins are split.", "Coordinates of k are in the reciprocal axes of the conventional cell.", "The remaining notes are on the crystal's structure and ground state.", "r²SCAN+rVV10 puts Cu's and Ag's filled d levels too high, so such a compound's gap is typically 0.8 to 1.5 eV too narrow, and can close."], "caution": "The crystal's structure or ground state is in some doubt; see the notes after the results.", "structure": {"cell": {"a": 11.182, "b": 9.593, "c": 4.623, "beta": 110.19}, "sites": [["Ag", "4e", 0, 0.0909, 0.25], ["H", "4e", 0, 0.6993, 0.25], ["P", "8f", 0.176, 0.4071, 0.6466], ["O", "8f", 0.0822, 0.2938, 0.6412], ["O", "8f", 0.1382, 0.4566, 0.2966], ["O", "8f", 0.1871, 0.125, 0.2114]], "relaxed_in": "r²SCAN+rVV10", "starting_structure": "a calculated one from the Alexandria database"}, "values": {"r²SCAN_gap_without_the_coupling_eV": 2.77, "r²SCAN_gap_with_the_coupling_eV": 2.74, "valence_top_at": "zone-boundary point k = (1, 0, 0)", "conduction_bottom_at": "Γ", "valence_spin_splitting_meV": 0, "valence_spin_splitting_coefficient_α_eV_Å": 0, "conduction_spin_splitting_meV": 0, "conduction_spin_splitting_coefficient_α_eV_Å": 0}, "ground_state": {"method": "r²SCAN+rVV10", "program": "dft", "energy_above_hull_meV_per_atom": 21, "magnetic_order": "none"}, "notes_on_the_results": {"notes": ["Without the coupling, neither edge is a threefold level that lies clear of the other bands, so no split-off energy is given.", "The remaining notes are on the crystal's structure and ground state.", "The crystal's strongest bonds, judged by their lengths, formed layers before its relaxation, and now form a three-dimensional network."]}, "run_times": {"this_property": ["r²SCAN single point (20 atoms, 36 k-points): 5 s on 4 vCPUs (AMD EPYC).", "r²SCAN single point (20 atoms, 168 k-points): 6 s on 16 vCPUs (Intel Xeon).", "r²SCAN single point with band energies (20 atoms, 36 k-points, bands at 105 k-points): 5 s on 16 vCPUs (AMD EPYC).", "r²SCAN single point with band energies (20 atoms, 36 k-points, bands at 10 k-points): 12 s on 4 vCPUs (Intel Xeon).", "r²SCAN+SOC single point with band energies (20 atoms, 36 k-points, with a search for the band edges over many further k-points): 8 s on 16 vCPUs (AMD EPYC).", "Together these used 6.2 vCPU-minutes."]}}